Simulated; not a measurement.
{"formula": "PbB4O7", "space_group": "Pmn2_1", "property": "point defect", "of": {"defect": "O vacancy", "site": ["O", "2a", 0, 0.7641, 0.3852]}, "method": {"name": "DD-RSH-CAM supercell at one k-point, with the atoms held where r²SCAN left them after a search in PBEsol, and corrected for its size", "program": "VASP 6.6.1, with our DFT code for the band gap and the permittivities, and pydefect 0.10.1 for the correction", "known_error": "Seven anion vacancies' levels were 0.2 eV from measured ones on average."}, "notes": ["In our tests on nine oxides of Zn, Cd or main-group metals, DD-RSH-CAM's gap was always wider than the measured one, by 0.7 eV on average. So this gap may be too wide, and levels may lie nearer one edge or both than is given.", "The remaining notes are on the crystal's structure and ground state.", "The gap in r²SCAN is typically 20 to 30% too narrow, by our tests.", "With spin–orbit coupling a gap in r²SCAN is usually too narrow, so it needn't be nearer the real one than the gap without."], "caution": "Some of these results are doubtful; see the notes after them.", "values": {"host_band_gap_eV": 6.88, "stable_charges": [2, 0], "further_charges_may_be_stable": true, "transition_levels": [{"charges": "+2/0", "above_valence_band_eV": 4.76, "below_conduction_band_eV": 2.12}]}, "structure": {"cell": {"a": 10.858, "b": 4.46, "c": 4.249}, "sites": [["Pb", "2a", 0, 0.1962, 0], ["B", "4b", 0.1221, 0.6741, 0.4926], ["B", "4b", 0.2485, 0.8233, 0.9653], ["O", "2a", 0, 0.7641, 0.3852], ["O", "4b", 0.1367, 0.7304, 0.8245], ["O", "4b", 0.1446, 0.3609, 0.419], ["O", "4b", 0.2194, 0.872, 0.3197]], "relaxed_in": "r²SCAN", "starting_structure": "a measured one from the Crystallography Open Database"}, "ground_state": {"method": "r²SCAN", "program": "our DFT code", "energy_above_hull_meV_per_atom": 0, "magnetic_order": "none"}, "notes_on_the_results": {"notes": ["Charges from +2 to 0 were calculated, in a supercell of 120 atoms whose images lie 9.6 Å apart. There, at one mean-value k-point, away from Γ, VASP relaxed nine defect structures with PBEsol, and then, with r²SCAN, the best at each charge that the defect held. A relaxation stops, often at its first step in the second functional, once it is predicted to gain under 4 meV more in the first or 8 meV in the second, and that gain is counted. One that runs out of steps may have up to 50 meV left. The size correction (after Kumagai and Oba) uses a static permittivity of 12 to 22 by axis. Of three sites it is on the one that is lowest at a charge of +2, by 0.09 and 0.28 eV in PBEsol. Its other charges were started only there, and on another site its levels may differ. Of the four sites that O has, only three were calculated.", "VASP then ran DD-RSH-CAM on three of the defect's structures and on the perfect cell, with the atoms held. Those are the states that were stable in r²SCAN or might become so, and the hybrid hasn't tested any other charge. The valence-band top is the perfect cell's highest level, moved by r²SCAN's step from its k-point to the true top, and the gap of 6.9 eV is DD-RSH-CAM's by our DFT code. These values leave out spin–orbit coupling, which narrows the ground state's gap by 0.58 eV. DD-RSH-CAM's share of exact exchange falls from 100% at short range to 27% at long range, which is the inverse of the crystal's electronic permittivity, and is half way between at 0.3 Å.", "As the Fermi level rises through the gap, the defect's charge goes from +2 to 0. (+2/0) lies 4.76 eV above the valence-band top and 2.12 eV below the conduction-band bottom. It takes more than one electron at once (negative U), and there the charge +1 lies 0.32 eV higher. No negative state was found to be stable in the gap.", "Counting from the valence-band top, the study from r²SCAN's energies, in HSE06's gap of 5.6 eV, has (+2/0) at 3.59 eV. That puts (+2/0) 2.03 eV below HSE06's conduction-band bottom.", "At a charge of +2, its 2 nearest B (at first 1.46 Å away) move about 0.5 Å outwards. At a charge of 0, its 2 nearest B (at first 1.46 Å away) move about 0.15 Å inwards.", "No run was made at a negative charge, since the search stops where PBEsol shows no level of the defect's own for more electrons, so such a state isn't ruled out."]}, "run_times": {"this_property": ["Our DFT code, r²SCAN DFPT permittivity and Born charges with their ground state (24 atoms, 60 k-points, further k-points of its own for the field's response): 13 s on 16 vCPUs (AMD EPYC).", "Our DFT code, RPA@r²SCAN dielectric matrix at one q-point with its ground state (24 atoms, 4 k-points, 858 empty bands, 150 eV screening cutoff): 24 s on 16 vCPUs (Intel Xeon).", "Our DFT code, DD-RSH-CAM single point (24 atoms, 36 k-points): 37 s on 16 vCPUs (Intel Xeon).", "Our DFT code, DD-RSH-CAM's screened stand-in single point with band energies (24 atoms, 36 k-points, bands at 3 k-points): 79 s on 16 vCPUs (Intel Xeon).", "Our DFT code, r²SCAN single point (24 atoms, 60 k-points): 11 s on 4 vCPUs (AMD EPYC).", "Our DFT code, HSE06 single point with band energies (24 atoms, 36 k-points, bands at 3 k-points): 42 s on 16 vCPUs (AMD EPYC).", "Our DFT code, r²SCAN single point with band energies (24 atoms, 147 k-points, bands at 4 k-points): 23 s on 4 vCPUs (Intel Xeon).", "Our DFT code, r²SCAN DFPT Γ-point phonons, permittivity and Born charges with their ground state (24 atoms, 60 k-points, further k-points of its own for the field's response): 50 s on 16 vCPUs (AMD EPYC).", "pydefect, finite-size charge corrections, 10 runs: 1 to 4 s each on 4 vCPUs (AMD EPYC), summing to 24 s.", "Its runs, timed or not, include those on the perfect crystal, and the semilocal search for the defect's structures."]}}